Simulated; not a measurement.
{"formula": "MnInO3", "space_group": "P6_3/mmc", "property": "Raman spectrum", "method": {"name": "harmonic modes at Γ, from force constants by displacements in r²SCAN+U", "program": "The DFT code, with our own scripts for the modes and their symmetries", "known_error": "In our tests on 11 magnets with a gap, ten of them with a U, half of 62 measured Raman lines were met within 1.2%, and nine in ten within 3.8%."}, "notes": ["Only a few kinds of bond are examined in naming a mode's motion, so it may also stretch others.", "The magnetic order has less symmetry than the atoms, and the modes are averaged over its domains, so any splitting that it causes is left out.", "Scattering by magnons is left out.", "The remaining notes are on the crystal's structure and ground state.", "Another structure of this formula, one from the Materials Project in space group P6_3cm, lies 6 meV per atom below the crystal.", "A real form can lie above another if it is made at high pressure or temperature. DFT can also misrank two forms, as r²SCAN puts rutile above anatase, and hcp Co above bcc.", "In our tests on oxides, the gap in r²SCAN with a U missed measured ones by 0.5 eV on average, and was about as often too wide as too narrow.", "r²SCAN+U can choose the wrong magnetic order, or give one to a crystal that really has none."], "caution": "Some of these results are doubtful; see the notes after them.", "values": {"lines_allowed_by_symmetry": 5, "strongest_line_cm-1": null, "strongest_line_percent_of_area": null, "strongest_line_efficiency_1e-9_per_cm_per_sr": null, "total_efficiency_1e-9_per_cm_per_sr": null, "lines": [{"frequency_cm-1": 134, "symmetry": "E2g", "kinetic_energy_and_motion": "Mn 76%, O 24%"}, {"frequency_cm-1": 305, "symmetry": "E2g", "kinetic_energy_and_motion": "O 80%, Mn 20%; stretches Mn–O"}, {"frequency_cm-1": 385, "symmetry": "E1g", "kinetic_energy_and_motion": "O 100%"}, {"frequency_cm-1": 407, "symmetry": "E2g", "kinetic_energy_and_motion": "O 96%"}, {"frequency_cm-1": 665, "symmetry": "A1g", "kinetic_energy_and_motion": "O 100%; stretches Mn–O"}], "optical_modes_by_where_symmetry_allows_them": {"Raman": "A1g + E1g + 3E2g", "infrared": "3A2u + 3E1u", "neither Raman nor infrared": "3B1g + 2B2u + 2E2u"}}, "structure": {"cell": {"a": 3.403, "c": 11.599}, "sites": [["Mn", "2c", "1/3", "2/3", 0.25], ["In", "2a", 0, 0, 0], ["O", "2b", 0, 0, 0.25], ["O", "4f", "1/3", "2/3", 0.0852]], "relaxed_in": "r²SCAN+U (U = 1.7 eV on Mn)", "starting_structure": "a calculated one from the Materials Project"}, "ground_state": {"method": "r²SCAN+U", "program": "dft", "energy_above_hull_meV_per_atom": 7, "magnetic_order": "antiferromagnetic", "kind_of_order_is_decided_in_this_method": false}, "notes_on_the_results": {"notes": ["In frozen waves, with the same functional and other k-points, the mode nearest to the one at 305 cm⁻¹ lies at 318, so that frequency is doubtful.", "The lines' areas aren't calculated. The DFT code gives a magnet's only in a GGA, and in PBEsol without a U this one has no gap, or almost none.", "Its harmonic spectrum, by frozen waves, has a mode of 41i cm⁻¹ at M, so the crystal may distort at 0 K, and all of this is for the undistorted structure.", "The remaining notes are on the crystal's structure and ground state.", "The magnetic order is undecided, since the states that were compared may fill their orbitals differently.", "In rougher runs, whose k-points may differ, another magnetic order lies only 1.0 meV per Mn below the one that is given, and has a gap in r²SCAN+U that is about 0.4 eV wider.", "In its magnetic order, a distortion strains the crystal by up to 0.6%, which is averaged out in the structure that is given."]}, "run_times": {"this_property": ["r²SCAN+U finite-difference Γ-point phonons with their ground state (20 atoms, 96 k-points, spin-polarised): 11 min on 16 vCPUs (AMD EPYC).", "PBEsol single point (20 atoms, 48 k-points, spin-polarised): 13 s on 4 vCPUs (AMD EPYC).", "Together these used 3.0 vCPU-hours."]}}